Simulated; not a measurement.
{"step": "RuCl4* → RuCl3* + Cl*", "face": "Ru(0001)", "about": "Part of a network of reactions for the thermal atomic layer deposition of Ru on itself. The slab was cut from the crystal at rev-vdW-DF2's lattice (a = 2.711, c = 4.276 Å), and is 6.4 Å thick, with its lowest 50% of atoms held. In rev-vdW-DF2's tests of this slab with Cl, CO and an adatom, a finer k-mesh than the energies' moved an energy of adsorption by up to 0.01 eV (0.5%), a wider cell (where the site was the same) by 0.01 eV (0.6%), and more held layers by 0.07 eV (3.3%), where the percentages are of those energies' mean size.", "method": "Plane-wave PAW DFT in our DFT code. rev-vdW-DF2 made the structures and vibrations, from starts that learned potentials proposed, and r²SCAN+rVV10, optB88-vdW and RPBE are single points on those structures. optB88-vdW is close kin to rev-vdW-DF2, so their agreement shows little, and RPBE has no dispersion, so it binds large fragments too weakly. A star marks what is adsorbed. Each fragment is alone in its cell on a clean face, where a film that grows is crowded and rough. Energies are electronic, with no zero-point energy unless they say so. The slab is Ru64, with its lowest 32 atoms held, in a cell of 1.02 nm² by 22.5 Å, with a dipole correction. Its k-mesh is 2×2 shifted for structures and 3×3 shifted for energies, which are extrapolated from a Gaussian smearing of 0.2 eV. Each energy had a search for lower electronic states. rev-vdW-DF2's also tested for a magnet, and the other methods have spin only where it found one. Wavenumbers are with the slab held still, so by the reduced mass the stretch of a bond to one of its atoms is too low, by up to about half where that atom is much the lighter. Reactants and products are each at their lowest found, and apart, from runs that aren't among those timed here. For a metal complex that any cycle doses, a whole silane, H2, O2, O3 and N2O, that is only among the forms in which it lands from the gas. Free molecules and solids were relaxed in rev-vdW-DF2 too, in cells and meshes of their own, and each method has one cutoff for them and the slab. Atoms count as bonded within 1.22 times the sum of their covalent radii plus 0.1 Å, and hollows of different stacking aren't told apart.", "search": "The learned potential PET-MAD began 18 scans and 40 guesses with the bonds half made, and refined the lowest, which it also tried at 24 other places. Another learned potential climbed from 32 copies of the lowest tops. DFT tried 5 of the lowest paths, and a lower one may exist. Moves between sites and conformers are taken to be faster than the step. One calculator jumped between all these structures, which is the likely cause of any warning on its trajectory's energy.", "known_errors": ["Against 15 barriers of small molecules on Ru, Rh, Ir and NiAl, derived from measurements (three are those of functionals that match molecular beams, one of them RPBE), the mean absolute error was 0.41 eV (46% of the mean size) in rev-vdW-DF2, 0.50 (55%) in r²SCAN+rVV10, 0.35 (39%) in optB88-vdW and 0.16 (18%) in RPBE. On average rev-vdW-DF2 put the 7 from the gas 0.56 eV (77%) too low, the 5 splittings on the surface 0.29 eV (31%) too low and the 3 recombinations 0.28 eV (22%) too high. In rev-vdW-DF2, 29 differences between them of over 0.2 eV (0.87 on average) were 58% off, and 86% had the right sign. So rev-vdW-DF2 missed our pass mark (0.2 eV and 25%, with differences under 50% off and 85% right in sign). RPBE met it. Trends between faces are barely tested. No measured case had a halogen, a precursor or a large ligand, or was on Mo or a silicide.", "In all 26 whole reactions that were checked against tabulated enthalpies (of metal halides, carbonyls and RuO₄), all four methods put the way from the gaseous precursor to the film too far uphill, by a mean 1.6 to 1.9 eV a molecule (47% to 57% of the mean size). Their spread doesn't show this error, and how it's shared among the steps is unknown.", "A random 162 steps were searched again on PET-MAD alone, about three times as hard and from another seed. In rev-vdW-DF2 its top was over 0.1 eV lower (about 14% of a typical barrier) in 24, and that much higher in 11. Only 10 of the lower ones were converged saddles that lead to the products, and those were at most 0.5 eV lower.", "As a test of the program alone, VASP made r²SCAN+rVV10 single points on the same structures for 1099 steps of smaller fragments without spin. Its barriers differed from our DFT code's by a mean 0.004 eV (0.6% of their mean size), and by at most 0.03."], "outcome": "The top is a saddle that was converged on DFT's forces, with a negative curvature along its mode. DFT relaxations from its two sides gave the structures before and after it. Those could stop at 0.05 eV/Å, so either may be a shelf and no true minimum.", "top_above_the_reactants_eV": {"rev-vdW-DF2": 0.25, "r²SCAN+rVV10": 0.3, "optB88-vdW": 0.27, "RPBE": 0.28, "range": "0.05 eV, 18% of their mean size (0.05 eV without RPBE)"}, "top_above_the_free_molecule_eV": {"rev-vdW-DF2": -5.91, "r²SCAN+rVV10": -6.44, "optB88-vdW": -5.77, "RPBE": -3.63, "range": "2.81 eV, 52% of their mean size (0.67 eV without RPBE)", "signs": "agree"}, "reaction_energy_eV": {"rev-vdW-DF2": -0.07, "r²SCAN+rVV10": 0.03, "optB88-vdW": -0.04, "RPBE": -0.12, "range": "0.15 eV, of values near zero (0.10 eV without RPBE)", "signs": "too near zero to tell"}, "rates": {"about": "By transition-state theory, at kT/h over the highest in free energy of the top and the two sides, with no tunnelling, diffusion or count of equivalent paths. Where two fragments meet, a constant is per site, and is to be multiplied by both coverages. The adsorbate's atoms vibrate harmonically on a rigid slab, with imaginary modes and those under 50 cm⁻¹ raised to that, which understates the entropy of what is loosely bound.", "°C": [200, 300, 400], "forward": {"rev-vdW-DF2_zero_point_change_to_the_top_eV": -0.02, "rev-vdW-DF2_prefactor_over_the_top_at_300_°C_per_s": "9.1e+12", "log10_rate_constant_per_s": {"rev-vdW-DF2": [10.5, 11.0, 11.3], "r²SCAN+rVV10": [10.0, 10.5, 10.9], "optB88-vdW": [10.3, 10.8, 11.1], "RPBE": [10.2, 10.7, 11.1], "range": [0.5, 0.5, 0.4], "range_without_RPBE": [0.5, 0.5, 0.4]}}, "backward": {"rev-vdW-DF2_zero_point_change_to_the_top_eV": 0.0, "rev-vdW-DF2_prefactor_over_the_top_at_300_°C_per_s": "9.9e+11", "log10_rate_constant_per_s": {"rev-vdW-DF2": [8.6, 9.2, 9.6], "r²SCAN+rVV10": [9.2, 9.7, 10.0], "optB88-vdW": [8.6, 9.2, 9.6], "RPBE": [7.7, 8.5, 9.0], "range": [1.5, 1.2, 1.0], "range_without_RPBE": [0.6, 0.5, 0.4]}}, "from_the_gas": {"about": "Of an ideal gas that is trapped at every collision, and then either leaves or takes this step, on 15 sites a nm².", "collisions_per_site_and_s_at_10_Pa": [5200.0, 4700.0, 4300.0], "log10_chance_per_collision": {"rev-vdW-DF2": [0.0, 0.0, 0.0], "r²SCAN+rVV10": [0.0, 0.0, 0.0], "optB88-vdW": [0.0, 0.0, 0.0], "RPBE": [0.0, 0.0, 0.0], "range": [0.0, 0.0, 0.0], "range_without_RPBE": [0.0, 0.0, 0.0]}}}, "in_rev-vdW-DF2": {"apart": {"RuCl4*": "Ru to 3 Ru; Cl to 1 Ru (×2); Cl to 2 Ru (×2)", "RuCl3*": "Ru to 3 Ru; Cl to 1 Ru (×2); Cl to 2 Ru", "Cl*": "Cl to 3 Ru"}, "along_the_path": {"before": {"eV_against_the_top_on_the_structures_mesh": -0.13, "parting_Ru1–Cl4_Å": 2.42, "bonded": "Ru to 3 Ru; Cl to 2 Ru (×2); Cl to 1 Ru (×2)"}, "top": {"eV_against_the_top_on_the_structures_mesh": 0.0, "parting_Ru1–Cl4_Å": 3.3, "bonded": "Ru to 3 Ru; Cl to 2 Ru; Cl to 1 Ru (×2); Cl to 3 Ru"}, "after": {"eV_against_the_top_on_the_structures_mesh": -1.05, "parting_Ru1–Cl4_Å": 4.34, "bonded": "Ru to 4 Ru; Cl to 1 Ru (×2); Cl to 3 Ru (×2)"}}, "at_the_top": {"bonds_to_the_slab_Å": {"Ru1–Ru(s)": [2.47, 2.69, 2.77], "Cl2–Ru(s)": [2.49, 2.76], "Cl3–Ru(s)": [2.43], "Cl4–Ru(s)": [2.42, 2.49, 2.5], "Cl5–Ru(s)": [2.41]}, "own_bonds_Å": {"Ru1–Cl2": 2.4, "Ru1–Cl3": 2.43, "Ru1–Cl5": 2.37}, "bader_charge_e": -1.28, "bader_charges_e": {"Ru1": 0.48, "Cl2": -0.45, "Cl3": -0.43, "Cl4": -0.43, "Cl5": -0.44}, "work_function_eV": {"clean": 5.3, "with_it": 5.01}, "d_band_centre_of_the_bonded_atoms_when_clean_eV": -1.46, "largest_move_of_a_slab_atom_Å": 0.12, "wavenumbers_cm-1": "24i 58 62 83 97 123 133 158 179 189 199 213 235 237 268", "structure_Å": "Ru1 0.00 0.00 2.10; Cl2 -0.71 2.29 2.18; Cl3 -2.19 -1.02 2.32; Cl4 3.04 1.28 1.94; Cl5 1.16 -2.05 2.33; Ru(s) -0.98 0.48 -0.11; Ru(s) 0.37 -1.84 0.06; Ru(s) 1.70 0.50 0.07; Ru(s) -2.33 2.84 0.02; Ru(s) 0.33 2.89 0.01; Ru(s) -2.38 -1.84 0.04; Ru(s) 4.44 0.51 0.02; Ru(s) 3.09 2.87 0.02"}}, "notes": ["Past the top further bonds part, to give RuCl2* + 2 Cl*, so the path doesn't end at the equation's products, and any backward rate follows only from detailed balance."], "doubts": ["Some of these results are doubtful; see the notes after them."], "notes_on_the_results": {"doubts": ["Each method takes the free molecule at its own lowest spin, with 0 unpaired electrons in rev-vdW-DF2, but 4 in r²SCAN+rVV10. On the surface they all began from rev-vdW-DF2's spin, so one that favours another may bind it too weakly, by up to several tenths of an eV.", "On PET-MAD the molecule broke as it landed in 47 of 112 tries, so it probably also has a faster way to split than this one."]}, "run_times": ["a search for a fragment's poses with the learned potential PET-MAD (69 atoms): 851 s on 16 vCPUs (AMD EPYC).", "a search for a step's saddles with the learned potential PET-MAD (69 atoms): 719 s on 16 vCPUs (AMD EPYC).", "rev-vdW-DF2 search for a saddle and its ends in our DFT code, with the learned potential PET-MAD choosing the steps, 2 runs (69 atoms): 1,798 to 5,912 s each on 16 vCPUs (AMD EPYC).", "rev-vdW-DF2 relaxation of a slab in our DFT code (64 atoms): 29 s on 16 vCPUs (AMD EPYC).", "rev-vdW-DF2 single point on a slab in our DFT code, with a search for lower electronic states, 3 runs (64 to 69 atoms): 16 to 469 s each on 16 vCPUs (AMD EPYC).", "r²SCAN+rVV10 single point on a slab in our DFT code, with a search for lower electronic states, 2 runs (64 to 69 atoms): 130 to 174 s each on 16 vCPUs (AMD EPYC).", "optB88-vdW single point on a slab in our DFT code, with a search for lower electronic states, 2 runs (64 to 69 atoms): 32 to 64 s each on 16 vCPUs (AMD EPYC).", "RPBE single point on a slab in our DFT code, with a search for lower electronic states, 2 runs (64 to 69 atoms): 24 to 50 s each on 16 vCPUs (AMD EPYC).", "searches for saddles and their ends with a learned potential, and not DFT (69 atoms): 15 s on one shared H100.", "rev-vdW-DF2 force constants of an adsorbate by finite differences in our DFT code (69 atoms): 1,035 s on 16 vCPUs (AMD EPYC)."]}